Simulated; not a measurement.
{"formula": "LaNiZn11", "space_group": "C2/m", "property": "electric field gradients and quadrupole couplings", "method": {"name": "r²SCAN", "program": "our DFT code", "known_error": "In our tests on 74 crystals, 83 quadrupole couplings of various elements lay typically 10% from the measured ones, and within 25% four times in five, though small ones can be far off."}, "notes": ["The gradients are for atoms at rest. Vzz is the tensor's principal value of largest size. A coupling is the size of eQVzz/h, for the isotope's tabulated quadrupole moment Q (Stone, IAEA, INDC(NDS)-0833, 2021). A site's number counts its element's sites in the structure's order.", "The gradient at Ni is less sure than the known error says. In our repeats of gradients over 0.3 × 10²¹ V/m² that passed our other checks, our DFT code's and VASP's sizes differed by over a quarter at 17 of 48 sites of Ni and 12 of 44 of Ir, against 4% of all others.", "At Ni, Zn1, Zn2, Zn3 and Zn4, a coarser mesh of k-points may change the gradient by up to a quarter, or by 0.04 × 10²¹ V/m² where it is small."], "caution": "Some of these results are doubtful; see the notes after them.", "values": {"sites": {"La": {"Vzz_1e21_V_per_m2": 7.0, "asymmetry": 0.74, "Vzz_axis": "at 85° to its shortest bond (to Zn)", "isotope": "139La", "quadrupole_coupling_size_MHz": 34.9, "highest_NQR_line_MHz": 7.04}, "Ni": {"Vzz_1e21_V_per_m2": -1.32, "asymmetry": 0.93, "isotope": "61Ni", "quadrupole_coupling_size_MHz": 5.19, "highest_NQR_line_MHz": 2.94}, "Zn1": {"Vzz_1e21_V_per_m2": -4.29, "asymmetry": 0.57, "isotope": "67Zn", "quadrupole_coupling_size_MHz": 12.7, "highest_NQR_line_MHz": 3.6}, "Zn2": {"Vzz_1e21_V_per_m2": -1.74, "asymmetry": 0.93, "isotope": "67Zn", "quadrupole_coupling_size_MHz": 5.14, "highest_NQR_line_MHz": 1.38}, "Zn3": {"Vzz_1e21_V_per_m2": 2.49, "asymmetry": 0.93, "isotope": "67Zn", "quadrupole_coupling_size_MHz": 7.34, "highest_NQR_line_MHz": 1.97}, "Zn4": {"Vzz_1e21_V_per_m2": 2.96, "asymmetry": 0.84, "isotope": "67Zn", "quadrupole_coupling_size_MHz": 8.73, "highest_NQR_line_MHz": 2.37}}}, "structure": {"cell": {"a": 4.979, "b": 12.622, "c": 6.791, "beta": 111.05}, "sites": [["La", "2a", 0, 0, 0], ["Ni", "2d", 0, 0.5, 0.5], ["Zn", "2c", 0, 0, 0.5], ["Zn", "4e", 0.25, 0.25, 0], ["Zn", "8j", 0.1091, 0.3889, 0.2319], ["Zn", "8j", 0.1942, 0.1743, 0.3613]], "relaxed_in": "r²SCAN", "starting_structure": "a calculated one from the Alexandria database"}, "ground_state": {"method": "r²SCAN", "program": "our DFT code", "energy_above_hull_meV_per_atom": 63, "magnetic_order": "none"}, "notes_on_the_results": {"notes": ["Where the asymmetry is near 1, Vzz's sign and axis say little."]}, "run_times": {"this_property": ["Our DFT code, r²SCAN single point with electric field gradients, 2 runs (13 atoms): 19 s (450 k-points) and 37 s (1,029 k-points) on 16 vCPUs (AMD EPYC)."]}}